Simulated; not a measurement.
{"formula": "Na3Nd2PmTe6", "space_group": "C2/m", "property": "effective masses", "method": {"name": "r²SCAN+rVV10 without spin–orbit coupling or phonons, as the bare bands' conductivity masses, averaged over each edge's carriers at 300 K", "program": "Our DFT code and BoltzTraP2 26.3.1", "known_error": "We have no test with 4f electrons in the core, and in our tests against HSE06 with spin–orbit coupling, r²SCAN's mean masses were 8% off for the electrons of 12 semiconductors and 13% off for the holes of nine, which were mostly too light."}, "notes": ["A carrier's mass is the harmonic mean over directions.", "The distance to the next band is the least at one k-point, among the states within 0.1 eV of the edge.", "Spin–orbit coupling on its heavy atoms can change the masses markedly.", "Real 4f levels, which are left out, can lie within the gap, and then take the place of a band edge.", "Coordinates of k are in the reciprocal axes of the conventional cell.", "The remaining notes are on the crystal's structure and ground state.", "Nd and Pm are calculated as trivalent, with their 4f electrons held in the core, so those moments and levels are left out. Their PAW files are pslibrary's, regenerated with an added f projector that was set by agreement with VASP.", "The gap in r²SCAN+rVV10 is typically 20 to 30% too narrow, by our tests.", "With spin–orbit coupling a gap in r²SCAN+rVV10 is usually too narrow, so it needn't be nearer the real one than the gap without.", "The ground state's values with spin–orbit coupling are our DFT code's without it, plus the changes that VASP finds in r²SCAN, since our DFT code can't add it with our PAW files that hold 4f electrons in the core."], "caution": "The crystal's structure or ground state is in some doubt; see the notes after the results.", "values": {"electron_mass_mₑ": 0.44, "electron_masses_by_direction_mₑ": {"along b": 0.39, "along a": 0.4, "normal to the ab plane": 0.56}, "electron_density_of_states_mass_mₑ": 1.1, "effective_density_of_conduction_states_at_300_K_per_cm3": 3e+19, "conduction_bottom_at": "zone-boundary point k = (0, 1, 0)", "distance_to_the_next_conduction_band_eV": 0.29, "hole_mass_mₑ": 0.64, "hole_masses_by_direction_mₑ": {"along b": 0.5, "along a": 0.51, "normal to the ab plane": 1.3}, "hole_density_of_states_mass_mₑ": 1.2, "effective_density_of_valence_states_at_300_K_per_cm3": 3.2e+19, "valence_top_at": "Γ", "distance_to_the_next_valence_band_eV": 0.0}, "structure": {"cell": {"a": 7.806, "b": 13.515, "c": 7.879, "beta": 109.28}, "sites": [["Na", "2a", 0, 0, 0], ["Na", "4g", 0, 0.3328, 0], ["Nd", "4h", 0, 0.1667, 0.5], ["Pm", "2d", 0, 0.5, 0.5], ["Te", "4i", 0.2492, 0, 0.7426], ["Te", "8j", 0.2468, 0.3341, 0.7427]], "relaxed_in": "r²SCAN+rVV10", "starting_structure": "a calculated one from the Alexandria database"}, "ground_state": {"method": "r²SCAN+rVV10", "program": "our DFT code", "energy_above_hull_meV_per_atom": 0, "magnetic_order_without_4f_moments": "none"}, "notes_on_the_results": {"notes": ["Two bands meet at the valence top, to within 5 meV.", "The remaining notes are on the crystal's structure and ground state.", "The ground state's band edges weren't searched for again with spin–orbit coupling, so its gap with that may be too wide."]}, "run_times": {"this_property": ["Our DFT code, r²SCAN+rVV10 single point with band energies, 6 runs (12 atoms, 3×3×3 k-mesh): from 5 s (bands at 46 k-points) to 37 s (bands at 320 k-points) on 16 vCPUs, summing to 2.0 min.", "BoltzTraP2, band interpolation and Boltzmann transport (12 atoms, 6 bands, 809 irreducible k-points): 27 s on 4 vCPUs (Intel Xeon).", "Together these used 34 vCPU-minutes."]}}